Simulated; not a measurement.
{"formula": "TaNb4V", "space_group": "P4/mmm", "property": "orbital make-up of the electronic states", "method": {"name": "r²SCAN, with Löwdin's projections of the states", "program": "our DFT code", "known_error": "In our tests on 61 crystals, our DFT code and VASP agreed within 0.05 eV on a centre and 1 point on a share nine times in ten, but another choice of orbitals often changes a share by 10 to 60% of itself, and typically moves a centre by 0.1 eV, or by 0.3 for an early metal's d and 0.7 for a metal's p."}, "notes": ["Our DFT code projects the states on free atoms' orbitals, made orthogonal by Löwdin's method, and our own script averages over energy, so counts and shares are approximate.", "A shell's centre is the mean energy of the middle 80% of its filled states, over all its element's atoms, and its marks are the means around their 10% and 90% points. Its count includes its share of the bonds, so a formally empty shell has one too.", "Energies are from the Fermi level, and states are counted down to −17 eV. A shell may have gaps between its marks, so its centre is a mean and needn't be a level. Weight in a distant band can pull a mark far out, and the centre too.", "Densities of states are of both spins, and are converged to about 5%, except beside narrow peaks and in dips. Those at the Fermi level are averaged over about 0.1 eV, so beside a steep edge they take in its tail.", "The rest of the states lies in shells that aren't named, such as most elements' outer s, or in no orbital, as between the atoms. Most metals' empty p shells aren't projected on, so their neighbours' counts and shares take in part of that weight.", "These states are calculated without spin–orbit coupling, which would split Ta 5d.", "The remaining notes are on the crystal's structure and ground state.", "r²SCAN can give a metal moments that are too large, or that the real one lacks, and can choose the wrong order."], "structure": {"cell": {"a": 3.288, "c": 9.707}, "sites": [["Ta", "1a", 0, 0, 0], ["Nb", "2g", 0, 0, 0.339], ["Nb", "2h", 0.5, 0.5, 0.1715], ["V", "1d", 0.5, 0.5, 0.5]], "relaxed_in": "r²SCAN", "starting_structure": "a calculated one from the Alexandria database"}, "values": {"filled_shells": {"Ta 5d": {"electrons_per_atom": 3.9, "centre_eV": -1.7, "lower_mark_eV": -3.4, "upper_mark_eV": -0.3}, "Nb 4d": {"electrons_per_atom": 4.3, "centre_eV": -1.77, "lower_mark_eV": -3.4, "upper_mark_eV": -0.4}, "V 3d": {"electrons_per_atom": 3.8, "centre_eV": -1.57, "lower_mark_eV": -3.0, "upper_mark_eV": -0.4}}, "states_at_the_fermi_level_per_eV_per_atom": 1.22, "mean_states_per_eV_per_atom_in_ranges_from_the_fermi_level": {"−1.5 to 0 eV": 1.4, "−0.3 to 0 eV": 1.31, "0 to 0.3 eV": 1.14, "0 to 1.5 eV": 0.71}, "shares_at_the_fermi_level_percent": {"Nb 4d": 59, "V 3d": 15, "Ta 5d": 12, "the rest": 14}, "states_at_the_fermi_level_per_eV_per_atom_of_its_element": {"Ta 5d": 0.89, "Nb 4d": 1.08, "V 3d": 1.09}}, "ground_state": {"method": "r²SCAN", "program": "our DFT code", "energy_above_hull_meV_per_atom": 54, "magnetic_order": "antiferromagnetic"}, "notes_on_the_results": {"notes": ["Within 1.5 eV of the Fermi level the density of states, per eV and atom and averaged over about 0.1 eV, is highest (1.97) at the lower end of that range. Within 1.5 eV of the Fermi level it is lowest (0.41) at +0.90 eV."]}, "run_times": {"this_property": ["Our DFT code, r²SCAN single point with density of states (12 atoms, 256 k-points, 1,372-point k-mesh for the density of states, spin-polarised): 33 s on 16 vCPUs (AMD EPYC)."]}}